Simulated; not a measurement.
{"formula": "BaTa4O6", "space_group": "P4/mmm", "property": "surface energy and work function", "of": {"face": "(0 0 1)", "terminations": ["BaO, with 2 O at 1.97 Å beneath it as cut", "2 O, with Ta at 0.12 Å beneath it as cut"]}, "method": {"name": "r²SCAN on a slab", "program": "dft", "known_error": "In our r²SCAN tests, work functions were 0.2 eV too low on average and up to 0.7 (37 faces of 16 crystals), and five elements' mean surface energies within 21% of measurement; compounds' are untested."}, "notes": ["Those differ slightly, which adds to the error of any difference between the runs, and can by itself fail a check.", "The surface stress is rough: in our test on one face of a metal, it went from 0.8 to 1.9 N/m with the mesh and the thickness.", "The cut breaks 22.9 Ba–O (2.87 Å) and 5.7 Ta–O (2.09 Å) bonds per nm², for the two new faces together.", "The slab's two sides differ, so its energy and stress are their means, and any pair of numbers is in the order of the terminations.", "The slab is bare and stoichiometric. A learned potential (PET-OMat) chose its cut and starting positions, from which r²SCAN relaxed it, with its middle held. A reconstruction may have been missed, and no other thickness was tried.", "The values leave out spin–orbit coupling."], "caution": "Some of these results are doubtful; see the notes after them.", "values": {"mean_surface_energy_J_per_m2": 1.2, "work_function_eV": null, "mean_tensile_surface_stress_averaged_over_directions_N_per_m": 2.6, "outer_atoms_move_out_from_slab_middle_A": [{"Ba": -0.1, "O": -0.02}, {"O": -0.03}]}, "structure": {"cell": {"a": 4.182, "c": 8.185}, "sites": [["Ba", "1a", 0, 0, 0], ["Ta", "2e", 0, 0.5, 0.5], ["Ta", "2h", 0.5, 0.5, 0.2553], ["O", "1b", 0, 0, 0.5], ["O", "1c", 0.5, 0.5, 0], ["O", "4i", 0, 0.5, 0.2411]], "relaxed_in": "r²SCAN", "starting_structure": "a calculated one from the Alexandria database", "slab": {"atoms": 22, "thickness_A": 16.4, "surface_cell": {"a": 4.18, "b": 4.18, "gamma": 90.0}}}, "ground_state": {"method": "r²SCAN", "program": "dft", "energy_above_hull_meV_per_atom": 18, "magnetic_order": "none"}, "notes_on_the_results": {"notes": ["The slab holds its electrons so weakly that some spill across the vacuum. So its levels are unreliable, and aren't given as values."]}, "run_times": {"this_property": ["The learned potential PET-OMat, first guess at the structure, which DFT may not use (11 atoms): 9 s on 4 vCPUs (Intel Xeon).", "The learned potential PET-OMat, screening and relaxations of candidate slabs, 3 runs (at most 112 atoms): from 21 s (1 face) to 3.0 min (12 faces) on 16 vCPUs, summing to 4.7 min.", "r²SCAN relaxation in a fixed cell (22 atoms, 81 k-points, cell with vacuum, 5 steps): 5.8 min on 4 vCPUs (Intel Xeon 6975P-C).", "r²SCAN single point (22 atoms, 169 k-points, cell with vacuum): 41 s on 16 vCPUs (Intel Xeon).", "r²SCAN single point, 2 runs (11 atoms): 14 s (1,352 k-points) and 42 s (1,456 k-points) on 4 vCPUs.", "r²SCAN relaxation in a fixed cell, 3 runs (33 atoms, cell with vacuum): from 74 s (45 k-points, 7 steps) to 97 s (36 k-points, 9 steps) on 16 vCPUs (Intel Xeon), summing to 4.2 min.", "r²SCAN single point, 4 runs: from 29 s (11 atoms, 1,404 k-points) to 1.7 min (33 atoms, 78 k-points, cell with vacuum) on 16 vCPUs (Intel Xeon), summing to 3.8 min.", "Together these used 4.0 vCPU-hours.", "These runs were for 4 cuts of its faces together."]}}